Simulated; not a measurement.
{"series": "Loss of OSiMe3 from Sc(OSiMe3)Z2 as a radical, in the gas", "what_changes": "the ligand Z, which stays", "about": "These values are gathered from the members' own records, and the series may have further members that aren't given here. A pair of members is compared in the methods that have both. The methods disagree on it if two put it in opposite orders, each by more than any stated margin, and it's otherwise too close to tell if one is within that margin. Signs are counted likewise. A percentage is null where the mean size is within the margin. Agreement between methods doesn't show that they're right.", "quantities": [{"quantity": "the reaction's enthalpy at 298 K, in kJ/mol", "methods_and_checks": ["Single points, in Gaussian bases, on PBE0-D3(BJ) structures, with shared vibrational and spin–orbit terms. CCSD(T) is in a triple-zeta basis, with MP2's correction to quadruple zeta. A member may never have been made. The check that follows covers only the members that are marked as within it. On 30 measured transition metals' bond enthalpies (nearly all to F, Cl or methyl, and none of them to Zr or Hf), ωB97M-V is off by a mean of 18 kJ/mol (4.8%), and passes the marks that were set beforehand."], "members": [{"member": "ScCp2(OSiMe3) (Z = Cp)", "note": "ωB97M-V's reaction energy is 30 kJ/mol below CCSD(T)'s 553 (both electronic), so the main value is unsure.", "ωB97M-V": 510.8, "PBE0-D3(BJ)": 497.1, "r²SCAN-D4": 502.2, "ωB97M(2)": 531.2, "CCSD(T)": 540.7}, {"member": "ScCl2(OSiMe3) (Z = Cl)", "note": "ωB97M-V's reaction energy is 29 kJ/mol below CCSD(T)'s 587 (both electronic), so the main value is unsure.", "ωB97M-V": 550.0, "PBE0-D3(BJ)": 542.2, "r²SCAN-D4": 544.0, "ωB97M(2)": 564.8, "CCSD(T)": 578.6}, {"member": "Sc(OSiMe3)3 (Z = OSiMe3, trimethylsiloxo)", "ωB97M-V": 550.9, "PBE0-D3(BJ)": 531.9, "r²SCAN-D4": 530.4, "ωB97M(2)": 551.8, "CCSD(T)": 571.5}], "agreement": {"margin": 4.0, "all methods": {"on_each_member's_sign": {"agree": 3, "disagree": 0}, "on_each_pair's_order": {"agree": 2, "disagree": 0, "too_close_to_tell": 1}}, "PBE0-D3(BJ) against ωB97M-V": {"on_each_member's_sign": {"agree": 3, "disagree": 0}, "on_each_pair's_order": {"agree": 2, "disagree": 0, "too_close_to_tell": 1}, "mean_difference": -13.5, "mean_absolute_difference_as_percent_of_the_mean_size": 2.5, "mean_absolute_difference_in_changes_between_members_as_percent_of_their_mean_size": 27.9}, "r²SCAN-D4 against ωB97M-V": {"on_each_member's_sign": {"agree": 3, "disagree": 0}, "on_each_pair's_order": {"agree": 2, "disagree": 0, "too_close_to_tell": 1}, "mean_difference": -11.7, "mean_absolute_difference_as_percent_of_the_mean_size": 2.2, "mean_absolute_difference_in_changes_between_members_as_percent_of_their_mean_size": 36.2}, "ωB97M(2) against ωB97M-V": {"on_each_member's_sign": {"agree": 3, "disagree": 0}, "on_each_pair's_order": {"agree": 2, "disagree": 0, "too_close_to_tell": 1}, "mean_difference": 12.0, "mean_absolute_difference_as_percent_of_the_mean_size": 2.2, "mean_absolute_difference_in_changes_between_members_as_percent_of_their_mean_size": 48.6}, "CCSD(T) against ωB97M-V": {"on_each_member's_sign": {"agree": 3, "disagree": 0}, "on_each_pair's_order": {"agree": 2, "disagree": 0, "too_close_to_tell": 1}, "mean_difference": 26.4, "mean_absolute_difference_as_percent_of_the_mean_size": 4.9, "mean_absolute_difference_in_changes_between_members_as_percent_of_their_mean_size": 23.2}}}, {"quantity": "the length of the bond that breaks, in Å", "methods_and_checks": ["Relaxed in PBE0-D3(BJ), in the DFT code. On 33 measured gas-phase bond lengths, PBE0-D3(BJ) is off by a mean of 0.009 Å (0.5%), and passes the marks that were set beforehand."], "members": [{"member": "ScCp2(OSiMe3) (Z = Cp)", "PBE0-D3(BJ)": 1.903}, {"member": "ScCl2(OSiMe3) (Z = Cl)", "PBE0-D3(BJ)": 1.832}, {"member": "Sc(OSiMe3)3 (Z = OSiMe3, trimethylsiloxo)", "PBE0-D3(BJ)": 1.889}]}]}